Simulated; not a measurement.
{"formula": "ZnSiP", "space_group": "C2/m", "property": "plasma frequency and Fermi velocity", "method": {"name": "r²SCAN", "program": "The DFT code and BoltzTraP2 26.3.1", "known_error": "In our tests on 28 metals, its plasma frequencies missed the measured ones by 13% in the median and were mostly too high, most of all in the magnets Fe and FeSn, at 1.7 and 2.6 times the measured."}, "caution": "Some of these results are doubtful; see the notes after them.", "structure": {"cell": {"a": 6.875, "b": 3.97, "c": 8.817, "beta": 108}, "sites": [["Zn", "4i", 0.166, 0, 0.3631], ["Si", "4i", 0.3151, 0, 0.955], ["P", "4i", 0.1859, 0, 0.6851]], "relaxed_in": "r²SCAN", "starting_structure": "a calculated one from the Alexandria database"}, "values": {"plasma_frequency_eV": null, "rms_fermi_velocity_1e5_m_per_s": null, "resistivity_times_mean_free_path_1e-16_ohm_m2": null}, "ground_state": {"method": "r²SCAN", "program": "dft", "energy_above_hull_meV_per_atom": 67, "magnetic_order": "none"}, "notes_on_the_results": {"notes": ["BoltzTraP2 interpolated the bands from 3944 irreducible k-points. The sums over the Fermi surface are at 300 K, without spin–orbit coupling. The plasma frequency is Drude's, unscreened. All electrons are taken to have one mean free path λ, which isn't calculated. Correlations that make electrons heavier are left out. The figures below failed a check, so they are only a guide, and aren't given as values.", "The plasma frequency is 0.39 eV along b, 0.27 at 16° from c and 0.11 at 16° from the normal to the bc plane, with a root mean square of 0.28. The root-mean-square velocity is 2.69 × 10⁵ m/s. On their own k-mesh, these sums have 0.008 states per eV and atom at the Fermi level.", "The resistivity times λ is 1000 × 10⁻¹⁶ Ω m² along b, 1800 at 17° from c and 8900 at 17° from the normal to the bc plane, with a harmonic mean of 1800. A product of over 999 isn't given as a value, since it is only rough, and the k-mesh's noise can make it far too low.", "With under 0.02 states per eV and atom at the Fermi level the sums are unsure, since the k-meshes may miss or misjudge such small pockets of carriers. The valence and conduction bands overlap by next to nothing, if at all, so the number of carriers depends strongly on the temperature.", "A plasma frequency under 0.2 eV may be mostly the k-mesh's noise.", "The remaining notes are on the crystal's structure and ground state.", "The ground state's bands, in r²SCAN, touch or overlap only slightly, and that functional can close a real gap."]}, "run_times": {"this_property": ["r²SCAN single point with band energies (6 atoms, 192 k-points, bands at 182 k-points): 15 s on 4 vCPUs (AMD EPYC).", "r²SCAN single point with band energies, 7 runs (6 atoms, 192 k-points): from 6 s (bands at 540 k-points) to 19 s (bands at 1,972 k-points) on 16 vCPUs (AMD EPYC), summing to 80 s.", "BoltzTraP2, band interpolation and Boltzmann transport, 3 runs (6 atoms, 3 bands): from 4 s (182 irreducible k-points) to 10 s (1,392 irreducible k-points) on 4 vCPUs (AMD EPYC), summing to 19 s.", "BoltzTraP2, band interpolation and Boltzmann transport (6 atoms, 3 bands, 3,944 irreducible k-points): 35 s on 32 vCPUs (Intel Xeon).", "Together these used 42 vCPU-minutes."]}}